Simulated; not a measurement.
{"formula": "C6H6AgBF4N4", "space_group": "Pc", "property": "spin–orbit splittings at the band edges", "method": {"name": "r²SCAN with spin–orbit coupling", "program": "dft", "known_error": "In our tests on 11 semiconductors with no atom heavier than tellurium, r²SCAN's split-off energies were typically 5% under the measured ones (in Carrier and Wei, arXiv:cond-mat/0403409), while its gaps are usually too narrow, and its spin splittings have had only one test against measurement (Sakano et al., arXiv:1205.3005)."}, "notes": ["The bands, and so the gap, were made self-consistent with spin–orbit coupling, with no atom moved.", "Coordinates of k are in the reciprocal axes of the conventional cell.", "The remaining notes are on the crystal's structure and ground state.", "r²SCAN+rVV10 puts Cu's and Ag's filled d levels too high, so such a compound's gap is typically 0.6 to 1.1 eV too narrow, and can close."], "caution": "The crystal's structure or ground state is in some doubt; see the notes after the results.", "values": {"r²SCAN_gap_without_the_coupling_eV": 3.66, "r²SCAN_gap_with_the_coupling_eV": 3.65, "valence_top_at": "zone-boundary point k = (0.5, 0.5, −1)", "conduction_bottom_at": "near k = (0.5, 0.17, −1)", "valence_spin_splitting_meV": 0, "valence_spin_splitting_coefficient_α_eV_Å": "under 0.05", "conduction_spin_splitting_meV": 0, "conduction_spin_splitting_coefficient_α_eV_Å": "under 0.05"}, "structure": {"cell": {"a": 5.198, "b": 7.634, "c": 12.745, "beta": 115.1}, "sites": [["Ag", "2a", -0.0011, 0.1255, 0.0008], ["B", "2a", 0.0719, 0.4007, 0.5046], ["C", "2a", 0.3153, 0.0122, 0.3551], ["C", "2a", 0.4019, 0.228, 0.7786], ["C", "2a", 0.4366, 0.0473, 0.7817], ["C", "2a", 0.5592, 0.0549, 0.219], ["C", "2a", 0.5689, 0.2364, 0.2126], ["C", "2a", 0.6958, 0.0055, 0.6515], ["N", "2a", 0.2127, 0.1218, 0.8924], ["N", "2a", 0.2678, 0.2665, 0.8453], ["N", "2a", 0.7051, 0.2746, 0.1467], ["N", "2a", 0.7838, 0.129, 0.1086], ["H", "2a", 0.1964, 0.3832, 0.8606], ["H", "2a", 0.2993, 0.1435, 0.3833], ["H", "2a", 0.4584, 0.3278, 0.7325], ["H", "2a", 0.4936, 0.3379, 0.2511], ["H", "2a", 0.7333, 0.1379, 0.6314], ["H", "2a", 0.7487, 0.3931, 0.1221], ["F", "2a", 0.3646, 0.3943, 0.5348], ["F", "2a", 0.9395, 0.5027, 0.9005], ["F", "2a", 0.9574, 0.2332, 0.489], ["F", "2a", 1.0263, 0.4874, 0.5928]], "relaxed_in": "r²SCAN+rVV10", "starting_structure": "a measured one from the Crystallography Open Database"}, "ground_state": {"method": "r²SCAN+rVV10", "program": "dft", "energy_above_hull_meV_per_atom": 223, "magnetic_order": "none"}, "notes_on_the_results": {"notes": ["Without the coupling, neither edge is a threefold level that lies clear of the other bands, so no split-off energy is given.", "Spins at the valence edge: the band's two branches lie within 1 meV of each other. Near the zone-boundary point k = (0.5, 0.5, −1) they have no splitting that is linear in k, or one with a coefficient under 0.05 eV Å. The fit gives about 0.012, which is too small to be resolved here.", "Spins at the conduction edge: the band's two branches lie within 1 meV of each other. Near the zone-boundary point k = (0.5, 0, −1) they have no splitting that is linear in k, or one with a coefficient under 0.05 eV Å.", "The remaining notes are on the crystal's structure and ground state.", "The crystal's relaxation moved far from the starting structure.", "Its volume ends 8% smaller than in the measured structure from which it began. The calculation leaves out thermal and zero-point expansion."]}, "run_times": {"this_property": ["r²SCAN single point (44 atoms, 24 k-points): 29 s on 4 vCPUs (AMD EPYC).", "r²SCAN single point (44 atoms, 105 k-points): 24 s on 16 vCPUs (AMD EPYC).", "r²SCAN single point with band energies, 3 runs (44 atoms, 24 k-points): from 16 s (bands at 17 k-points) to 33 s (bands at 77 k-points) on 16 vCPUs (AMD EPYC), summing to 69 s.", "r²SCAN+SOC single point with band energies (44 atoms, 24 k-points, with a search for the band edges over many further k-points): 2.0 min on 16 vCPUs (AMD EPYC).", "Together these used 59 vCPU-minutes."]}}